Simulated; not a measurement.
{"formula": "IrSn4", "space_group": "I4_1/acd", "property": "relaxed structure and formation energy", "method": {"name": "r²SCAN", "program": "our DFT code", "known_error": "On alloys and other crystals with few anions or none in our tests, it missed measured formation enthalpies by 0.05 eV per atom and volumes by 1.5% on average. Its competing phases and elements may have used one too. Put on one zero, their energies agreed within 0.13 meV per atom in nine of ten, but about one magnetic run in fifty ended in another state."}, "notes": ["A learned potential took the relaxation's first steps, and DFT finished it. No distortion of lower symmetry was looked for, except any that an order of spins or orbitals brings, so the crystal may be unstable against one.", "The values with spin–orbit coupling rest on a further run, with no atom moved. All the others leave it out. In our tests on six compounds, our DFT code and VASP differed by 0.01 eV per atom on average in the coupling's effect on the formation energy.", "The hull is built from a list of measured and predicted phases of these elements, in the same method. Most of those were relaxed by a learned potential and then loosely by DFT, which in a few left the potential's cell as it was.", "In our tests the cohesive energies of 22 transition metals missed by 0.4 eV per atom on average, and a compound carries its elements' errors in proportion.", "The states at the Fermi level are averaged over about 0.1 eV.", "The formation energy is relative to fcc Ir and grey Sn.", "A real form can lie above another if it is made at high pressure or temperature. DFT can also misrank two forms, as r²SCAN puts rutile above anatase, and hcp Co above bcc.", "r²SCAN puts grey tin, the reference for Sn, about 0.1 eV per atom too far below white tin, the metal (against the real difference in Mehl et al., arXiv:2010.07168). So a metal's formation energy can be about 0.1 eV too high for each Sn atom, as our fit to measured intermetallics also finds, with a wide scatter. That changes its energy above the hull only where elemental Sn is a competing phase."], "values": {"formation_energy_eV_per_atom": -0.15, "energy_above_hull_meV_per_atom": 29, "cohesive_energy_eV_per_atom": 4.18, "band_gap_eV": 0.0, "states_at_fermi_level_per_eV_per_atom": 0.33, "unenhanced_sommerfeld_coefficient_mJ_per_K2_per_mol_of_atoms": 0.78, "density_g_per_cm3": 9.55, "volume_Å3_per_atom": 23.2, "magnetic_order": "none", "formation_energy_with_spin_orbit_eV_per_atom": -0.139, "band_gap_with_spin_orbit_eV": 0.0, "states_at_fermi_level_with_spin_orbit_per_eV_per_atom": 0.34, "dimensions_of_bonding": 3, "is_polar": false, "nearest_neighbours_Å": {"Ir–Sn": 2.76}, "neighbours": {"Ir": "8 Sn at 2.76 Å", "Sn": "2 Ir at 2.76 Å and 7 Sn at 2.99 to 3.30 Å"}, "lowest_mixture_of_other_formulas": [{"formula": "IrSn2", "space_group": "Fm-3m", "share_of_atoms": 0.6, "formation_energy_eV_per_atom": -0.298, "structure_is_from": "the Materials Project"}, {"formula": "Sn", "share_of_atoms": 0.4}], "energy_above_that_mixture_meV_per_atom": 29}, "measured": ["Measured at an unlisted temperature: a = 6.310 Å and c = 22.770 Å (Nordmark et al., Journal of Solid State Chemistry 168, 34, 2002; COD 1536103). The relaxed volume is 2.3% larger. In the measured cell, the relaxed fractional coordinates put every atom within 0.03 Å of its measured place.", "The measured Debye temperature is 256 K, from the low-temperature specific heat, on a single crystal (Ahmad et al., arXiv:2409.20221, 2024).", "The measured electron–phonon coupling is 0.46, by McMillan's formula from the critical temperature, on a single crystal (Ahmad et al., arXiv:2409.20221, 2024).", "The measured superconducting critical temperature is 1.06 K, by specific heat, on a single crystal (Ahmad et al., arXiv:2409.20221, 2024).", "The measured Sommerfeld coefficient is 5.48 mJ/K² per mole of formula units, below 2.5 K, by specific heat, on a single crystal (Ahmad et al., arXiv:2409.20221, 2024).", "Measured: Sommerfeld coefficient 1.1 mJ/(K² mol of atoms) (below 2.5 K, by specific heat, on a single crystal).", "Measured: volume 22.66 Å³/atom (diffraction)."], "structure": {"origin_choice": 2, "cell": {"a": 6.331, "c": 23.149}, "sites": [["Ir", "8b", 0, 0.25, 0.125], ["Sn", "32g", 0.1767, 0.0743, 0.4386]], "relaxed_in": "r²SCAN", "before_relaxation": {"source": "a measured one from the Crystallography Open Database", "space_group": "I4_1/acd", "origin_choice": 2, "cell": {"a": 6.31, "c": 22.77}, "sites": [["Ir", "8b", 0, 0.25, 0.125], ["Sn", "32g", 0.1729, 0.0766, 0.4386]]}}, "notes_on_the_results": {"notes": ["Another structure of this formula, one built by analogy with a form of RhSn₄, in space group P3_121, lies 16 meV per atom below the crystal. That structure has a formation energy of −0.166 eV per atom and 23.3 Å³ per atom, and is listed with 15 atoms in its primitive cell. On its own mesh of k-points, that structure's gap is zero in r²SCAN.", "The relaxed crystal is itself among the listed phases, one from the Materials Project, and the Materials Project or the COD lists a sample in its space group.", "No moments survive from a start with parallel spins."]}, "run_times": {"relaxation_and_ground_state": ["Our DFT code, r²SCAN single point, 3 runs (20 atoms): from 15 s (64 k-points, light settings) to 27 s (64 k-points, spin-polarised, light settings) on 4 vCPUs (AMD EPYC), summing to 66 s.", "Our DFT code, r²SCAN single point (20 atoms, 243 k-points): 14 s on 16 vCPUs (AMD EPYC).", "Our DFT code, r²SCAN relaxation (20 atoms, 100 k-points, 6 steps): 20 s on 16 vCPUs (AMD EPYC).", "Our DFT code, r²SCAN single point with band energies (20 atoms, 100 k-points, bands at 60 k-points): 21 s on 16 vCPUs (AMD EPYC).", "Our DFT code, r²SCAN single point with density of states (20 atoms, 75 k-points, 600-point k-mesh for the density of states): 11 s on 16 vCPUs (AMD EPYC).", "Our DFT code, r²SCAN+SOC single point with density of states (20 atoms, 75 k-points, 600-point k-mesh for the density of states): 51 s on 16 vCPUs (AMD EPYC).", "Together these used 36 vCPU-minutes."]}}